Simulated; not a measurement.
{"formula": "C10H14B2Cl4N2O4Pt", "space_group": "P-1", "property": "spin–orbit splittings at the band edges", "method": {"name": "r²SCAN with spin–orbit coupling", "program": "dft", "known_error": "In our tests on 11 semiconductors with no atom heavier than tellurium, r²SCAN's split-off energies were typically 5% under the measured ones (in Carrier and Wei, arXiv:cond-mat/0403409), while its gaps are usually too narrow, and its spin splittings have had only one test against measurement (Sakano et al., arXiv:1205.3005)."}, "notes": ["The bands, and so the gap, were made self-consistent with spin–orbit coupling, with no atom moved.", "The crystal has an inversion, which with time reversal keeps every level twofold, so no band's spins are split.", "Coordinates of k are in the reciprocal axes of the conventional cell.", "The remaining notes are on the crystal's structure and ground state.", "In a crystal of molecules, the gap in r²SCAN+rVV10 was typically 35 to 45% narrower than by G₀W₀ in our tests.", "With spin–orbit coupling a gap in r²SCAN+rVV10 is usually too narrow, so it needn't be nearer the real one than the gap without."], "caution": "Some of these results are doubtful; see the notes after them.", "structure": {"cell": {"a": 6.846, "b": 7.847, "c": 8.264, "alpha": 70.7, "beta": 78.78, "gamma": 81.93}, "sites": [["N", "2i", 0.4266, 0.8, 0.3702], ["H", "2i", 0.0755, 0.6223, 0.1657], ["H", "2i", 0.1626, 0.6765, 0.4458], ["H", "2i", 0.1581, 0.3079, 0.039], ["H", "2i", 0.2086, 0.2295, 0.4064], ["H", "2i", 0.3067, 0.0798, 0.7027], ["H", "2i", 0.3912, 0.8579, 0.247], ["H", "2i", 0.4445, 0.4298, 0.1773], ["Pt", "1a", 0, 0, 0], ["B", "2i", 0.1854, 0.4784, 0.7963], ["C", "2i", 0.297, 0.6913, 0.4891], ["C", "2i", 0.3376, 0.6054, 0.656], ["C", "2i", 0.3493, 0.2527, 0.4333], ["C", "2i", 0.3995, 0.1696, 0.5966], ["C", "2i", 0.4815, 0.3646, 0.3067], ["O", "2i", 0.0158, 0.4567, 0.7448], ["O", "2i", 0.2404, 0.3999, 0.9552], ["Cl", "2i", 0.0302, 0.0698, 0.244], ["Cl", "2i", 0.3045, 0.8307, 0.0112]], "relaxed_in": "r²SCAN+rVV10", "starting_structure": "a measured one from the Crystallography Open Database"}, "values": {"r²SCAN_gap_without_the_coupling_eV": 2.42, "r²SCAN_gap_with_the_coupling_eV": 2.14, "valence_top_at": "zone-boundary point k = (0.5, 0.5, 0.5)", "conduction_bottom_at": "zone-boundary point k = (0.5, 0, 0.5)", "valence_spin_splitting_meV": 0, "valence_spin_splitting_coefficient_α_eV_Å": 0, "conduction_spin_splitting_meV": 0, "conduction_spin_splitting_coefficient_α_eV_Å": 0}, "ground_state": {"method": "r²SCAN+rVV10", "program": "dft", "energy_above_hull_meV_per_atom": 191, "magnetic_order": "none"}, "notes_on_the_results": {"notes": ["Without the coupling, the valence edge at the zone-boundary point k = (0.5, 0.5, 0.5) has three levels within 213 meV. With it, the second pair of levels there lies 208 meV lower than the first, and the third 698 meV lower. The closest fit to one threefold level has a split-off energy of 572 meV. That doesn't count as a value, since without the coupling another level lies 502 meV lower, and the coupling here may be strong enough to mingle the two.", "Without the coupling, the conduction edge isn't a threefold level that lies clear of the other bands, so it gets no split-off energy.", "The remaining notes are on the crystal's structure and ground state.", "Its volume ends 5% smaller than in the measured structure from which it began. The calculation leaves out thermal and zero-point expansion."]}, "run_times": {"this_property": ["r²SCAN single point, 2 runs (37 atoms): 6 s (24 k-points) and 8 s (100 k-points) on 16 vCPUs (AMD EPYC).", "r²SCAN single point with band energies, 3 runs (37 atoms, 24 k-points): from 8 s (bands at 30 k-points) to 13 s (bands at 45 k-points) on 16 vCPUs (AMD EPYC), summing to 32 s.", "r²SCAN+SOC single point with band energies (37 atoms, 24 k-points, with a search for the band edges over many further k-points): 14 s on 16 vCPUs (AMD EPYC).", "Together these used 16 vCPU-minutes."]}}